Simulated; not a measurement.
{"formula": "CuTa2O6", "space_group": "P-1", "property": "band gap", "method": {"name": "HSE06, without phonons or spin–orbit coupling, but for the values that name the coupling", "program": "our DFT code", "known_error": "In our tests on nine magnetic oxides of copper, HSE06's gap was always wider than the measured one, by 1.4 eV on average."}, "notes": ["Whether the gap is direct is judged in the zone of the magnetic cell, which is twice as large as the crystal's primitive cell and folds its bands.", "Excitations within a partly filled d shell can absorb light far below this gap.", "That is with the moments along c, and is only an estimate, since a magnet's band edges may be other states in the two methods.", "The remaining notes are on the crystal's structure and ground state.", "r²SCAN can choose the wrong magnetic order, or give one to a crystal that really has none."], "caution": "The crystal's structure or ground state is in some doubt; see the notes after the results.", "values": {"band_gap_eV": 3.94, "gap_type": "indirect", "least_direct_gap_eV": 4.16, "band_gap_with_spin_orbit_eV": 3.93, "sizes_of_the_largest_moments_within_atomic_spheres_μB": {"Cu": 0.77}}, "measured": ["Measured on CuTa2O6 (phase not stated): band gap 2.4 eV (approximate).", "Measured on CuTa2O6 (phase not stated): band gap 2.4 eV."], "structure": {"cell": {"a": 3.85, "b": 5.157, "c": 6.447, "alpha": 67.7, "beta": 79.51, "gamma": 71}, "sites": [["Cu", "1a", 0, 0, 0], ["Ta", "2i", 0.1672, 0.2759, 0.3627], ["O", "2i", 0.0128, 0.6831, 0.2949], ["O", "2i", 0.241, 0.2029, 0.1032], ["O", "2i", 0.3141, 0.8219, 0.5727]], "relaxed_in": "r²SCAN", "starting_structure": "a calculated one from the Open Quantum Materials Database"}, "ground_state": {"method": "r²SCAN", "program": "our DFT code", "energy_above_hull_meV_per_atom": 62, "band_gap_eV": 1.67, "band_gap_with_spin_orbit_eV": 1.66, "magnetic_order": "antiferromagnetic"}, "repeats": [{"of": "relaxation and ground state", "report": ["VASP relaxed CuTa₂O₆ again in r²SCAN, from our DFT code's structure but with its own starting spins, with VASP's own PAW files and energies of the elements. Our DFT code's values are in brackets.", "It has space group P-1, with a = 3.852 Å (3.850 Å), b = 5.160 Å (5.157 Å), c = 6.444 Å (6.447 Å), α = 67.70° (67.70°), β = 79.50° (79.51°), γ = 70.99° (71.00°), and no atom shifted by more than 0.004 Å within the cell.", "Formation energy: −2.516 eV per atom (−2.513).", "Volume: 12.42 Å³ per atom (12.41).", "Gap in HSE06: 3.95 eV (3.94).", "Gap in r²SCAN: 1.66 eV (1.67).", "Net moment: 0.00 μB per formula unit (0.00).", "Largest site moment: 0.69 μB (0.69).", "Magnetism: antiferromagnetic, with no net moment. Spins are parallel out to 5.34 Å, and opposed in all of the Cu–Cu pairs at 6.44 Å and in all at 6.55 Å. The spins form alternating (001) layers, 5.9 Å apart. The moments within atomic spheres, whose radii are about 0.4 of each atom's shortest bond and so grow with it, are Cu ±0.69, O1 ±0.05, O2 ±0.06 μB.", "This is the lowest state found from ten collinear starts. On the structure relaxed from parallel spins, rougher runs with fewer k-points give the states these energies in meV per Cu, by the share of Cu–Cu pairs that are opposed: this order (none at 3.85 Å, none at 5.16 Å and all at 6.44 Å), −10.5; none at 3.85 Å, all at 5.16 Å and none at 6.44 Å, −8.9; all at 3.85 Å, none at 5.16 Å and all at 6.44 Å, −7.4; all at 3.85 Å, all at 5.16 Å and none at 6.44 Å, −6.8; parallel, 0. With the full k-points, and relaxed only where that promised a gain, this state lies 11.6 meV per Cu below parallel spins. Relaxing this order promised next to no gain, so its structure is the one to which the parallel start relaxed. The list leaves out further states, from −6.2 up.", "By our own fit to the orders' energies, the couplings compete. So a non-collinear order, which this search leaves out, is likely to be lower.", "For the gap, VASP ran HSE06 on a coarse k-mesh. Its gap is corrected by the change in our DFT code's from that mesh to the ground state's, which is −0.01 eV."], "run_times": {"this_calculation": ["The learned potential PET-OMat, finite-difference Hessian to precondition DFT's relaxation (9 atoms): 11 s on 4 vCPUs (AMD EPYC).", "Our DFT code, HSE06 single point with band energies (18 atoms, 6 k-points, bands at 3 k-points, spin-polarised): 21 s on 16 vCPUs (AMD EPYC)."]}}, {"of": "a hybrid functional", "report": ["VASP repeated HSE06 on the ground state's structure, at the same band edges, and found a gap of 3.96 eV. It ran on a coarse k-mesh. Its gap is corrected by the change in our DFT code's from that mesh to a finer one, which is −0.01 eV and is included in that figure.", "Moments in HSE06: Cu 0.77 (0.69 before) μB, with a net moment of 0.00 μB per formula unit."], "run_times": {"this_calculation": ["Our DFT code, HSE06 single point with band energies (18 atoms, 6 k-points, bands at 3 k-points, spin-polarised): 21 s on 16 vCPUs (AMD EPYC)."]}}], "notes_on_the_results": {"notes": ["The gap with spin–orbit coupling is HSE06's, less the 0.01 eV that the coupling takes from the gap in r²SCAN on this structure.", "The remaining notes are on the crystal's structure and ground state.", "Another structure of this formula, one from OQMD in space group Pmmm, lies 60 meV per atom below the crystal.", "Another structure of this formula, one from the Materials Project in space group P4_2/mnm, lies 22 meV per atom below the crystal.", "A non-collinear magnetic order, of which none was calculated, is likely to be lower."]}, "run_times": {"this_property": ["Our DFT code, HSE06 single point with band energies (18 atoms, 40 k-points, bands at 6 k-points, spin-polarised): 62 s on 16 vCPUs (AMD EPYC)."]}}